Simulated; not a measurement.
{"what": "The passage of one Ru atom through monolayer 1H-MoS₂ with two S vacancies, one in each face and as close as they can be, at 6% biaxial tension.", "series": ["Metals through monolayer 1H-MoS₂ with two S vacancies, one in each face and as close as they can be, at 6% biaxial tension (the metal changes)", "Ru through monolayer 1H-MoS₂ with two S vacancies, one in each face and as close as they can be, under biaxial tension (the strain changes)"], "method": "Plane-wave PAW DFT in our DFT code, with a smooth cutoff about 450 eV, Gaussian smearing of 0.01 eV, a dipole correction and a search for lower electronic states at each minimum and top. Structures, and every value that names no other method, are from r²SCAN+rVV10 on Γ alone, at its own lattice constant. The values of HSE06+rVV10, rev-vdW-DF2, RPBE are single points at those structures, and not their own minima or saddles. HSE06's rVV10 has our DFT code's own fitted damping. RPBE has no dispersion. Each value under energies includes the change that r²SCAN+rVV10 gave on a Γ-centred 3×3 k-mesh. The periodic cell is neutral, with one guest, and the sheet free-standing, with no substrate, metal film or field. Energies are static, with no zero-point or thermal terms, and with collinear spin and no spin–orbit coupling.", "search": "The learned potential PET-MAD-S 1.6 proposed the structures: it dropped the atom on up to ten spots of each face (or of one, where they're alike) and put it at 16 random places in the sheet, all within 2.5 Å of the defect's middle, and relaxed 1 way through, of which 1 had its minima relaxed in DFT. The minima and tops given here were then relaxed in r²SCAN+rVV10, with every atom free and the cell fixed, the tops by a climbing elastic band. The atom was also dropped into the widest channel in r²SCAN+rVV10 itself. The path is the lowest over all those hops, which may be joined through copies by symmetry. Hops that looked far lower than the highest weren't climbed. No path was tried on which the atom stays behind in place of one of the sheet's, so a lower route may exist.", "lab_check": "The barriers are unchecked, as we found no measured one for a metal's passage through a known opening. Against related measurements, mostly on supported sheets or bulk crystals, r²SCAN+rVV10 missed two of our marks. Taking a top under the free atom's energy plus 0.3 eV as passable, it gave 4 of 5 reported outcomes (3 of them inferred with DFT's help), but not the only one that was blocked, Au at bilayer silica. For K on graphene it gave a binding 46% (0.46 eV) stronger, and a height just over 7% lower, than those on graphite, against marks of 25% and 7%. It met our marks on 6 bond lengths in graphene's holes (1.2% off on average; 4 are EXAFS fits of N-doped carbon powders) and on adatoms' sites and magnetism (5 of 6 right, but not Co's site).", "known_errors": "The search can miss a lower path or minimum. A second one, with other random starts and twice the effort, moved 5 of 58 random cases' barriers by over 0.1 eV: one down by 0.4 eV (53%), and four up by 8 to 14%. Another learned potential led DFT to a barrier over 0.1 eV lower in 2 of 27 (by 4 to 5%), and to such a deeper minimum in 1 of 28 (by 7% of its binding). Cells about twice as large moved 10 barriers by 0.05 eV on average (1.5% of their mean, but 45% of the smallest), and their binding energies by up to 7%, though the cases that depend most on the k-mesh weren't among them. In 4 cases VASP, on the same structures, differed by up to 0.02 eV in the barrier (at most 8%) and up to 0.13 eV in the binding energy (29% of that one).", "definitions": "A minimum counts if the guest has pulled none of the sheet's atoms from its place and lies within 3.3 Å of the defect's axis, or else only where no other was found. A landing is the lowest such one that an atom dropped from that side relaxed into, which can lie within the sheet, or at which the proposed paths stopped at over 2.1 Å from the middle on that side, if the way from there has the same top. A barrier is the path's top over that landing, so it leaves out the energy to get away again afterwards. The binding energy is the free atom's and the empty sheet's, less that of the deepest minimum that counts, which needn't lie on the path. A height is over the sheet's middle plane, as that lies about the atom. The solid metal is hcp Ru.", "empty_sheet": {"cell": "Mo27S52", "unstrained_lattice_constant_A": 3.172, "faces_are_alike": true, "widest_straight_channel_radius_to_the_nuclei_A": 1.88, "cell_moment_muB": {"r²SCAN+rVV10": 0.0, "HSE06+rVV10": 0.0, "rev-vdW-DF2": 0.0, "RPBE": 0.0}, "highest_filled_and_lowest_empty_level_from_the_upper_vacuum_eV": {"r²SCAN+rVV10": [-5.77, -5.45], "HSE06+rVV10": [-6.1, -5.48]}, "about": "This is the lowest form that was found from starts near the plain cut. One whose atoms have hopped to other sites could be lower.", "largest_move_as_the_opening_relaxed_A": 0.12}, "free_atom_moment_muB": {"r²SCAN+rVV10": 4.0, "HSE06+rVV10": 4.0, "rev-vdW-DF2": 4.0, "RPBE": 4.0}, "outcome": "In r²SCAN+rVV10 the cell's moment is 2 μB at the upper landing and 0 at the top, so the barrier assumes that the spin changes freely on the way. In r²SCAN+rVV10 the opening holds the atom 3.5 eV more tightly than the perfect sheet does, so getting away costs more than passing.", "energies": {"barrier_from_above_eV": {"r²SCAN+rVV10": 0.49, "HSE06+rVV10": 0.44, "rev-vdW-DF2": 0.51, "RPBE": 0.54}, "binding_energy_eV": {"r²SCAN+rVV10": 6.77, "HSE06+rVV10": 6.53, "rev-vdW-DF2": 7.09, "RPBE": 5.7}, "top_over_the_free_atom_eV": {"r²SCAN+rVV10": -6.2, "HSE06+rVV10": -6.14, "rev-vdW-DF2": -6.41, "RPBE": -4.94}, "top_over_the_deepest_minimum_eV": {"r²SCAN+rVV10": 0.57, "HSE06+rVV10": 0.39, "rev-vdW-DF2": 0.69, "RPBE": 0.76}, "deepest_minimum_over_the_solid_metal_eV": {"r²SCAN+rVV10": -0.09}, "top_over_the_solid_metal_eV": {"r²SCAN+rVV10": 0.48}, "deepest_minimum_over_an_adatom_on_the_perfect_sheet_eV": {"r²SCAN+rVV10": -3.51, "HSE06+rVV10": -3.51, "rev-vdW-DF2": -3.57, "RPBE": -3.12}, "top_over_an_adatom_on_the_perfect_sheet_eV": {"r²SCAN+rVV10": -2.94, "HSE06+rVV10": -3.12, "rev-vdW-DF2": -2.88, "RPBE": -2.36}}, "agreement": {"barrier_from_above": "The 4 functionals span 0.10 eV (20% of r²SCAN+rVV10's value), and agree on the sign.", "binding_energy": "The 4 functionals span 1.39 eV (21% of r²SCAN+rVV10's value), and agree on the sign.", "top_over_the_free_atom": "The 4 functionals span 1.47 eV (24% of r²SCAN+rVV10's value), and agree on the sign."}, "rates": {"about": "log₁₀ of the passages a second of an atom at the upper landing, by Arrhenius's law with an assumed, and not calculated, attempt frequency of 10¹³ per second. It leaves out getting away on the far side, and the atom's leaving by easier ways.", "at_100_C": {"r²SCAN+rVV10": 6.4, "HSE06+rVV10": 7.1, "rev-vdW-DF2": 6.1, "RPBE": 5.7, "spread_in_decades": 1.4}, "at_400_C": {"r²SCAN+rVV10": 9.3, "HSE06+rVV10": 9.7, "rev-vdW-DF2": 9.2, "RPBE": 9.0, "spread_in_decades": 0.7}}, "landing_from_above": {"height_A": 0.65, "nearest_neighbours_A": {"Mo": [2.36, 2.36, 2.37]}, "guest_hirshfeld_moment_muB": 0.28, "guest_bader_charge_e": -0.43, "largest_move_of_a_sheet_atom_A": 0.45, "cell_moment_muB": {"r²SCAN+rVV10": 2.0, "HSE06+rVV10": 2.0, "rev-vdW-DF2": 0.0, "RPBE": 0.0}, "about_the_moments": "On the finer k-mesh r²SCAN+rVV10 gives the cell 0.0 μB, so these moments, and the splitting of any levels, come partly from the coarser one.", "highest_filled_and_lowest_empty_level_from_the_upper_vacuum_eV": {"r²SCAN+rVV10": [-5.78, -5.68], "HSE06+rVV10": [-6.08, -5.75]}}, "deepest_minimum": {"height_A": 0.62, "nearest_neighbours_A": {"Mo": [2.36, 2.36, 2.36]}, "guest_hirshfeld_moment_muB": 0.0, "guest_bader_charge_e": -0.43, "largest_move_of_a_sheet_atom_A": 0.44, "cell_moment_muB": {"r²SCAN+rVV10": 0.0, "HSE06+rVV10": 0.0, "rev-vdW-DF2": 0.0, "RPBE": 0.0}, "highest_filled_and_lowest_empty_level_from_the_upper_vacuum_eV": {"r²SCAN+rVV10": [-5.75, -5.43], "HSE06+rVV10": [-6.06, -5.52]}}, "top_of_the_path": {"height_A": -0.0, "nearest_neighbours_A": {"Mo": [2.34, 2.34, 2.34]}, "guest_hirshfeld_moment_muB": 0.98, "guest_bader_charge_e": -0.38, "largest_move_of_a_sheet_atom_A": 0.5, "cell_moment_muB": {"r²SCAN+rVV10": 0.0, "HSE06+rVV10": 2.0, "rev-vdW-DF2": 0.0, "RPBE": 0.0}, "highest_filled_and_lowest_empty_level_from_the_upper_vacuum_eV": {"r²SCAN+rVV10": [-5.81, -5.68], "HSE06+rVV10": [-6.17, -5.85]}, "energy_of_bending_the_sheet_alone_eV": 0.55}, "path": {"about": "From above to below, in r²SCAN+rVV10, without the finer mesh. Energies count from the landing from above, and the images' include the smearing's entropy.", "steps": [{"minimum_eV": 0.0, "height_A": 0.65, "nearest_neighbours_A": {"Mo": [2.36, 2.36, 2.37]}}, {"hop": "climbed", "top_eV": 0.53, "images_height_A": [0.65, 0.39, -0.0, -0.39, -0.62], "images_eV": [0.0, 0.16, 0.53, 0.11, -0.03], "images_cell_moment_muB": [2.0, 2.0, 0.0, 0.0, 0.0]}, {"minimum_eV": 0.0, "height_A": -0.65, "nearest_neighbours_A": {"Mo": [2.36, 2.36, 2.37]}}], "crosses_this_far_from_the_axis_A": 0.0}, "structures": {"about": "Cartesian positions in Å, from r²SCAN+rVV10, of the guest and of 24 of the sheet's atoms about its way.", "cell": [[15.132, 8.737, 0.0], [-15.132, 8.737, 0.0], [0.0, 0.0, 17.0]], "empty": ["Mo 3.30 -1.90 0.00", "Mo 1.60 0.91 0.00", "S 3.27 0.02 1.50", "S 3.27 0.02 -1.50", "Mo 5.02 0.98 0.00", "Mo -1.61 0.93 0.00", "Mo -3.36 3.86 0.00", "S -1.65 2.82 1.50", "S -1.65 2.82 -1.50", "Mo 0.00 3.81 0.00", "S 1.65 2.81 1.50", "S 1.65 2.81 -1.50", "Mo 3.35 3.85 0.00", "Mo -1.66 -4.83 0.00", "Mo -3.30 -1.90 0.00", "S -1.61 -2.84 1.50", "S -1.61 -2.84 -1.50", "Mo 1.66 -4.83 0.00", "Mo 0.01 -1.84 0.00", "S 1.62 -2.84 1.50", "S 1.62 -2.84 -1.50", "Mo -5.02 0.98 0.00", "S -3.27 0.02 1.50", "S -3.27 0.02 -1.50"], "landing_from_above": ["Ru 0.04 -0.02 0.64", "Mo 3.40 -1.96 0.01", "Mo 1.96 1.19 -0.01", "S 3.44 0.00 1.50", "S 3.45 -0.01 -1.50", "Mo 5.12 0.97 0.00", "Mo -1.94 1.12 -0.01", "Mo -3.40 3.95 0.00", "S -1.73 2.96 1.51", "S -1.71 2.98 -1.52", "Mo 0.01 3.89 0.02", "S 1.74 3.01 1.52", "S 1.72 3.03 -1.53", "Mo 3.41 3.99 -0.01", "Mo -1.75 -4.94 -0.01", "Mo -3.37 -1.96 0.02", "S -1.74 -3.02 1.52", "S -1.76 -3.01 -1.53", "Mo 1.72 -4.92 0.00", "Mo -0.05 -2.29 -0.01", "S 1.72 -2.98 1.50", "S 1.74 -2.98 -1.50", "Mo -5.12 0.97 0.00", "S -3.43 0.02 1.51", "S -3.43 0.00 -1.52"], "deepest_minimum": ["Ru 0.00 0.00 0.62", "Mo 3.33 -1.93 0.02", "Mo 1.97 1.14 -0.02", "S 3.45 0.04 1.52", "S 3.45 0.01 -1.53", "Mo 5.14 0.98 -0.01", "Mo -1.97 1.14 -0.02", "Mo -3.42 3.96 -0.01", "S -1.76 2.96 1.52", "S -1.74 2.98 -1.53", "Mo 0.00 3.85 0.02", "S 1.76 2.96 1.52", "S 1.74 2.98 -1.53", "Mo 3.42 3.96 -0.01", "Mo -1.72 -4.94 -0.01", "Mo -3.33 -1.93 0.02", "S -1.69 -3.00 1.52", "S -1.72 -2.99 -1.53", "Mo 1.72 -4.94 -0.01", "Mo 0.00 -2.28 -0.02", "S 1.69 -3.00 1.52", "S 1.72 -2.99 -1.53", "Mo -5.14 0.98 -0.01", "S -3.45 0.04 1.52", "S -3.45 0.01 -1.53"], "top_of_the_path": ["Ru 0.00 0.00 0.00", "Mo 3.36 -1.94 0.00", "Mo 2.03 1.17 0.00", "S 3.47 0.01 1.52", "S 3.47 0.00 -1.52", "Mo 5.15 0.96 0.00", "Mo -2.03 1.17 0.00", "Mo -3.40 3.98 0.00", "S -1.74 3.00 1.52", "S -1.74 3.00 -1.52", "Mo 0.00 3.88 0.00", "S 1.74 3.00 1.52", "S 1.74 3.00 -1.52", "Mo 3.40 3.98 0.00", "Mo -1.75 -4.94 0.00", "Mo -3.36 -1.94 0.00", "S -1.73 -3.01 1.52", "S -1.73 -3.01 -1.52", "Mo 1.75 -4.94 0.00", "Mo 0.00 -2.34 0.00", "S 1.73 -3.01 1.52", "S 1.73 -3.01 -1.52", "Mo -5.15 0.96 0.00", "S -3.47 0.00 1.52", "S -3.47 0.00 -1.52"]}, "run_times": ["relaxation with r²SCAN+rVV10 in our DFT code (3 atoms): 6 s on 8 vCPUs (AMD EPYC).", "starting structures, relaxed by the learned potential PET-MAD-S 1.6 (79 atoms): 60 s on 4 vCPUs (AMD EPYC).", "r²SCAN+rVV10 relaxations in our DFT code, with searches for lower electronic states, 18 runs (79 to 80 atoms): 336 to 1,795 s each on 16 vCPUs (AMD EPYC).", "a search for resting places and paths, by the learned potential PET-MAD-S 1.6 (80 atoms): 197 s on 8 vCPUs (AMD EPYC).", "r²SCAN+rVV10 climbing elastic band in our DFT code, with a search for lower electronic states at its top (80 atoms): 1,484 s on 16 vCPUs (AMD EPYC).", "single points in our DFT code, with searches for lower electronic states, by r²SCAN+rVV10, rev-vdW-DF2, RPBE, 5 runs (1 to 80 atoms): 30 to 2,451 s each on 16 vCPUs (AMD EPYC).", "HSE06+rVV10 single point in our DFT code, started from r²SCAN+rVV10's, with searches for lower electronic states, 5 runs (1 to 80 atoms): 26 to 152 s each on one H200.", "single points in our DFT code, with searches for lower electronic states, by r²SCAN+rVV10 (79 atoms): 519 s on 16 vCPUs (AMD EPYC).", "r²SCAN+rVV10 relaxation of the solid metal in our DFT code (2 atoms): 10 s on 8 vCPUs (AMD EPYC)."]}